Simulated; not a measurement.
{"formula": "NaGaSiF6", "space_group": "P312", "property": "spin–orbit splittings at the band edges", "method": {"name": "r²SCAN with spin–orbit coupling", "program": "dft", "known_error": "In our tests on 11 semiconductors with no atom heavier than tellurium, r²SCAN's split-off energies were typically 5% under the measured ones (in Carrier and Wei, arXiv:cond-mat/0403409), while its gaps are usually too narrow, and its spin splittings have had only one test against measurement (Sakano et al., arXiv:1205.3005)."}, "notes": ["The bands, and so the gap, were made self-consistent with spin–orbit coupling, with no atom moved.", "Coordinates of k are in the reciprocal axes of the conventional cell.", "The remaining notes are on the crystal's structure and ground state.", "The gap of a halide in r²SCAN is typically 25 to 35% too narrow, by our tests."], "values": {"r²SCAN_gap_without_the_coupling_eV": 5.36, "r²SCAN_gap_with_the_coupling_eV": 5.36, "valence_top_at": "near k = (0.33, 0.33, 0.17)", "conduction_bottom_at": "M", "valence_spin_splitting_meV": 3, "conduction_spin_splitting_meV": 0, "conduction_spin_splitting_coefficient_α_eV_Å": "under 0.05"}, "structure": {"cell": {"a": 5.465, "c": 5.169}, "sites": [["Na", "1a", 0, 0, 0], ["Ga", "1d", "1/3", "2/3", 0.5], ["Si", "1e", "2/3", "1/3", 0], ["F", "6l", 0.409, 0.0813, 0.8116]], "relaxed_in": "r²SCAN", "starting_structure": "a calculated one from the Alexandria database"}, "ground_state": {"method": "r²SCAN", "program": "dft", "energy_above_hull_meV_per_atom": 87, "magnetic_order": "none"}, "notes_on_the_results": {"notes": ["Without the coupling, neither edge is a threefold level that lies clear of the other bands, so no split-off energy is given.", "Spins at the valence edge: the band's two branches lie 3.3 meV apart. The edge is a valley away from the k-points at which time reversal makes them meet, so it has no linear coefficient.", "Spins at the conduction edge: the band's two branches lie within 1 meV of each other. Near M they have no splitting that is linear in k, or one with a coefficient under 0.05 eV Å. The fit gives about 0.018, which is too small to be resolved here."]}, "run_times": {"this_property": ["r²SCAN+SOC single point with band energies (9 atoms, 81 k-points, with a search for the band edges over many further k-points): 13 s on 16 vCPUs (Intel Xeon)."]}}